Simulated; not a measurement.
{"formula": "CeCm(PO4)2", "space_group": "I-4m2", "property": "relaxed structure and formation energy", "method": {"name": "r²SCAN+U (U = 1 eV on Ce)", "program": "dft", "known_error": "On oxides and halides of Ce and uranium in our tests, it missed measured formation enthalpies by 0.04 eV per atom on average."}, "notes": ["DFT took every step of the relaxation. No distortion of lower symmetry was looked for, except any that an order of spins or orbitals brings, so the crystal may be unstable against one.", "The values with spin–orbit coupling rest on a further run, with no atom moved and the spins started along c. All the others leave it out.", "The hull is built from a list of measured and predicted phases of these elements, in the same method. Most of those were relaxed by a learned potential and then loosely by DFT, which in a few left the potential's cell as it was.", "The energies of the metals with a U, and of O₂, F₂ and Cl₂, each have a shift that is fitted to measured formation enthalpies.", "The density takes Cm's mass number as 247.", "A label such as P1 counts that element's sites, in the structure's order.", "Our list of phases has no other structure of this formula, so none was compared.", "Nearly all the compounds of Cm from which the hull is built are copies of like elements' compounds, so a missing competing phase is likelier than usual.", "Curium has no stable isotope, so this crystal is radioactive.", "The electrons with a U may settle in several states, and this is the lowest that a search found in this cell. The moment on Ce is the spin alone, without the orbital moment, which opposes the spin and is usually larger.", "The formation energy isn't corrected for spin–orbit coupling.", "In our tests on UO₂, CeO₂ and CeF₃, the gap in r²SCAN+U was about 1 to 3 eV too narrow (against the measured gaps in Chen and Kaltsoyannis, J. Phys. Chem. C 126, 11426, 2022; Lukens et al., Chemical Science, 2023; and Itoh et al., Journal of Luminescence, 2009).", "r²SCAN+U can choose the wrong magnetic order, or give one to a crystal that really has none."], "caution": "Some of these results are doubtful; see the notes after them.", "values": {"formation_energy_eV_per_atom": -3.291, "energy_above_hull_meV_per_atom": 24, "band_gap_eV": 1.91, "gap_is_direct": false, "least_direct_gap_eV": 1.94, "density_g_per_cm3": 6.04, "volume_Å3_per_atom": 13.21, "magnetic_order": "ferrimagnetic", "kind_of_order_is_decided_in_this_method": false, "net_moment_μB_per_formula_unit": 6.0, "band_gap_with_spin_orbit_eV": 1.91, "dimensions_of_bonding": 3, "is_polar": false, "nearest_neighbours_Å": {"P–O": 1.54, "Cm–O": 2.42, "Ce–O": 2.43}, "neighbours": {"Ce": "8 O (4 at 2.43 and 4 at 2.50 Å) [distorted CeO₈ triangular dodecahedron]", "Cm": "8 O (4 at 2.42 and 4 at 2.48 Å) [distorted CmO₈ triangular dodecahedron]", "P1": "4 O at 1.54 Å", "P2": "4 O at 1.54 Å", "O1": "1 P at 1.54 Å, 1 Cm at 2.42 Å and 1 Ce at 2.50 Å", "O2": "1 P at 1.54 Å, 1 Ce at 2.43 Å and 1 Cm at 2.48 Å"}, "shortest_distances_of_other_pairs_Å": {"Ce–Cm": 3.89}, "lowest_mixture_of_other_formulas": [{"formula": "CePO4", "space_group": "P2_1/c", "share_of_atoms": 0.5, "formation_energy_eV_per_atom": -3.373, "structure_is_from": "the Materials Project"}, {"formula": "CmPO4", "space_group": "P2_1/c", "share_of_atoms": 0.5, "formation_energy_eV_per_atom": -3.256, "structure_is_by_analogy": true}], "energy_above_that_mixture_meV_per_atom": 24}, "structure": {"cell": {"a": 7.124, "c": 6.248}, "sites": [["Ce", "2a", 0, 0, 0], ["Cm", "2c", 0, 0.5, 0.25], ["P", "2b", 0, 0, 0.5], ["P", "2d", 0, 0.5, 0.75], ["O", "8i", 0.1718, 0, 0.6508], ["O", "8i", 0.3301, 0, 0.0967]], "relaxed_in": "r²SCAN+U (U = 1 eV on Ce)", "before_relaxation": {"source": "a guess, made by putting other elements into another crystal's structure, with its cell estimated from like compounds, by learned potentials and a fit to DFT's volumes", "space_group": "I-4m2", "cell": {"a": 7.104, "c": 6.191}, "sites": [["Ce", "2a", 0, 0, 0], ["Cm", "2c", 0, 0.5, 0.25], ["P", "2b", 0, 0, 0.5], ["P", "2d", 0, 0.5, 0.75], ["O", "8i", 0.1736, 0, 0.6507], ["O", "8i", 0.3304, 0, 0.0944]]}}, "notes_on_the_results": {"notes": ["The lowest orders that were compared lie within 1 meV per magnetic atom of each other, so in this method the crystal would order only below about 10 K, if at all, unless other pairs of spins couple more strongly.", "Through its 8 O, Ce shares edges with 4 Cm and 2 P, and corners with 4 P. Through its 8 O, Cm shares edges with 4 Ce and 2 P, and corners with 4 P. Through its 4 O, P1 shares edges with 2 Ce, and corners with 4 Cm. Through its 4 O, P2 shares edges with 2 Cm, and corners with 4 Ce.", "The formation energy is relative to Ce's fitted energy, antiferromagnetic distorted double hcp Cm, black P (measured enthalpies usually start from red P or else from white P, which lies higher) and O₂'s fitted energy.", "The relaxed crystal is itself among the listed phases, one built by analogy with a form of GdTbP₂O₈.", "The magnetic order is undecided, since the lowest states are too close to rank with confidence.", "The gap depends on the order: in r²SCAN+U and on the same k-points, another state, with opposed spins and no net moment, has a gap that is 0.06 eV wider.", "Occupations of the f shells' natural orbitals, out of 1 for each spin, with U = 1 eV on Ce: Ce, majority 1.00, 0.02 × 3, 0.01 × 3 and minority 0.02 × 3, 0.01 × 4.", "The band gap is indirect, from the zone-boundary point k = (1, 0, 0) to a point near k = (0, 0, 0.57). Both edges of the gap belong to the minority spin. The least direct gap within one spin lies at a point near k = (0, 0, 0.69). Here k is in the reciprocal axes of the conventional cell."]}, "run_times": {"relaxation_and_ground_state": ["r²SCAN+U single point, 18 runs (spin-polarised): from 17 s (12 atoms, 32 k-points, light settings) to 2.3 min (12 atoms, 4×4×4 k-mesh) on 4 vCPUs (Intel Xeon), summing to 18 min.", "r²SCAN+U single point, 2 runs (spin-polarised): 50 s (48 atoms, 16 k-points, light settings) and 2.1 min (24 atoms, 128 k-points) on 16 vCPUs (Intel Xeon).", "r²SCAN+U search for the lowest filling of the orbitals, 2 runs (12 atoms, 3×3×3 k-mesh, spin-polarised, light settings): 18 to 35 s each on 4 vCPUs (Intel Xeon).", "r²SCAN+U relaxation (12 atoms, 4×4×4 k-mesh, spin-polarised, 6 steps): 1.9 min on 4 vCPUs (Intel Xeon).", "r²SCAN+U single point with band energies (12 atoms, 256 k-points, bands at 61 k-points, spin-polarised): 30 s on 16 vCPUs (Intel Xeon).", "r²SCAN+U single point with band energies, 2 runs (12 atoms, spin-polarised): 54 s (45 k-points, bands at 15 k-points) and 2.3 min (256 k-points, bands at 24 k-points) on 4 vCPUs (Intel Xeon).", "r²SCAN+U+SOC single point with band energies (12 atoms, 45 k-points, bands at 15 k-points): 73 s on 16 vCPUs (Intel Xeon).", "Together these used 2.9 vCPU-hours."]}}